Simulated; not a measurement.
{"formula": "Mg2CoN2", "space_group": "C2/m", "property": "Bader charges", "method": {"name": "r²SCAN, with Bader's analysis of the density", "program": "our DFT code", "known_error": "In our tests on over 100 crystals, our DFT code's and VASP's mean charges of an element differed by 0.01 e in the median, and by about 0.3 e at most, in perchlorates, where our DFT code's match a calculation with all the electrons."}, "notes": ["Sites are numbered by element in the order of the structure's list, and are given only where an element's atoms differ by 0.05 e or more.", "A Bader charge is not an oxidation state: in a salt it's usually smaller, and in an alloy it also counts how the atoms share the space.", "Our own script averages the atoms' charges, and gives any maximum of the density on a bond between two like atoms of a non-metal or metalloid to those atoms.", "The remaining notes are on the crystal's structure and ground state.", "r²SCAN can choose the wrong magnetic order, or give one to a crystal that really has none.", "r²SCAN puts the magnetic metals Cr, Fe and Co too low in energy beside many of their compounds, so this crystal's energy above the hull may be too high."], "caution": "The crystal's structure or ground state is in some doubt; see the notes after the results.", "values": {"mean_charges_e": {"Mg": 1.7, "Co": 0.54, "N": -1.97}, "charges_of_unlike_sites_e": {"N1": -2.09, "N2": -1.85}, "mean_basin_volumes_Å3": {"Mg": 5.3, "Co": 15.9, "N": 16.2}}, "structure": {"cell": {"a": 10.146, "b": 4.225, "c": 6.32, "beta": 119.68}, "sites": [["Mg", "4i", 0.0335, 0, 0.2444], ["Mg", "4i", 0.3275, 0, 0.9247], ["Co", "4i", 0.3648, 0, 0.3866], ["N", "4i", 0.1821, 0, 0.1037], ["N", "4i", 0.4735, 0, 0.7142]], "relaxed_in": "r²SCAN", "starting_structure": "a calculated one from the Materials Project"}, "ground_state": {"method": "r²SCAN", "program": "our DFT code", "energy_above_hull_meV_per_atom": 59, "magnetic_order": "antiferromagnetic"}, "notes_on_the_results": {"notes": ["The remaining notes are on the crystal's structure and ground state.", "Another structure of this formula, one built by analogy with a form of Ca₂CoN₂, in space group Cmme, lies 25 meV per atom below the crystal.", "Without a U, the gap in r²SCAN of a compound with moments on an open d shell can be several times too narrow."]}, "run_times": {"this_property": ["Our DFT code, r²SCAN single point with Bader charges (20 atoms, 180 k-points, spin-polarised): 38 s on 16 vCPUs (AMD EPYC)."]}}